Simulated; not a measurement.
{"formula": "Ba4Ir2CuZn", "space_group": "P-6m2", "property": "relaxed structure and formation energy", "method": {"name": "r²SCAN+rVV10", "program": "our DFT code", "known_error": "On layered crystals in our tests, it missed measured formation enthalpies by 0.08 eV per atom and volumes by 1.9% on average. Its competing phases and elements may have used any of our builds. Put on one zero, their energies agreed within 0.13 meV per atom in nine of ten, but about one magnetic run in fifty ended in another state."}, "notes": ["A learned potential took the relaxation's first steps, and DFT finished it. No distortion of lower symmetry was looked for, except any that an order of spins or orbitals brings, so the crystal may be unstable against one.", "The values with spin–orbit coupling rest on a further run, with no atom moved. All the others leave it out. In our tests on six compounds, our DFT code and VASP differed by 0.01 eV per atom on average in the coupling's effect on the formation energy.", "The hull is built from a list of measured and predicted phases of these elements, in the same method. Most of those were relaxed by a learned potential and then loosely by DFT, which in a few left the potential's cell as it was.", "In our tests the cohesive energies of 22 transition metals missed by 0.4 eV per atom on average, and a compound carries its elements' errors in proportion.", "The states at the Fermi level are averaged over about 0.1 eV.", "A label such as Ba1 counts that element's sites, in the structure's order.", "The formation energy is relative to bcc Ba, fcc Ir, fcc Cu and hcp Zn.", "Our list of phases has no other structure of this formula, so none was compared."], "values": {"formation_energy_eV_per_atom": -0.212, "energy_above_hull_meV_per_atom": 16, "cohesive_energy_eV_per_atom": 3.95, "band_gap_eV": 0.0, "states_at_fermi_level_per_eV_per_atom": 0.72, "unenhanced_sommerfeld_coefficient_mJ_per_K2_per_mol_of_atoms": 1.69, "density_g_per_cm3": 6.26, "volume_Å3_per_atom": 35.25, "magnetic_order": "none", "formation_energy_with_spin_orbit_eV_per_atom": -0.195, "band_gap_with_spin_orbit_eV": 0.0, "states_at_fermi_level_with_spin_orbit_per_eV_per_atom": 0.69, "dimensions_of_bonding": 2, "is_polar": false, "nearest_neighbours_Å": {"Ir–Cu": 2.53, "Ir–Zn": 2.53, "Ba–Ir": 3.23}, "neighbours": {"Ba1": "3 Ir at 3.29 Å and 3 Zn at 3.29 Å", "Ba2": "3 Ir at 3.23 Å and 3 Cu at 3.23 Å", "Ir1": "3 Cu at 2.53 Å and 6 Ba at 3.23 Å", "Ir2": "3 Zn at 2.53 Å and 6 Ba at 3.29 Å", "Cu": "3 Ir at 2.53 Å and 6 Ba at 3.23 Å", "Zn": "3 Ir at 2.53 Å and 6 Ba at 3.29 Å"}, "lowest_mixture_of_other_formulas": [{"formula": "Ba2IrZn", "space_group": "R3m", "share_of_atoms": 0.5, "formation_energy_eV_per_atom": -0.282, "structure_is_from": "OQMD"}, {"formula": "Ba8Ir7", "space_group": "P-6m2", "share_of_atoms": 0.221, "formation_energy_eV_per_atom": -0.282, "structure_is_from": "our own calculations"}, {"formula": "Ba6Ir", "space_group": "Pnma", "share_of_atoms": 0.154, "formation_energy_eV_per_atom": -0.159, "structure_is_from": "Alexandria"}, {"formula": "Cu", "share_of_atoms": 0.125}], "energy_above_that_mixture_meV_per_atom": 16}, "structure": {"cell": {"a": 4.39, "c": 16.897}, "sites": [["Ba", "2g", 0, 0, 0.3758], ["Ba", "2h", "1/3", "2/3", 0.1186], ["Ir", "1e", "2/3", "1/3", 0], ["Ir", "1f", "2/3", "1/3", 0.5], ["Cu", "1a", 0, 0, 0], ["Zn", "1d", "1/3", "2/3", 0.5]], "relaxed_in": "r²SCAN+rVV10", "before_relaxation": {"source": "a calculated one from the Open Quantum Materials Database", "space_group": "P-6m2", "cell": {"a": 4.465, "c": 16.82}, "sites": [["Ba", "2g", 0, 0, 0.3752], ["Ba", "2h", "1/3", "2/3", 0.1203], ["Ir", "1e", "2/3", "1/3", 0], ["Ir", "1f", "2/3", "1/3", 0.5], ["Cu", "1a", 0, 0, 0], ["Zn", "1d", "1/3", "2/3", 0.5]]}}, "notes_on_the_results": {"notes": ["The strongest bonds, judged by their lengths, form layers, and the shortest contact between those is Ba–Ba at 5.03 Å.", "No lower state came from starting with parallel spins. The first, coarse run had moments, which died in the relaxation."]}, "run_times": {"relaxation_and_ground_state": ["The learned potential PET-MAD, first guess at the structure, which DFT may not use (8 atoms): 12 s on 4 vCPUs (Intel Xeon).", "Our DFT code, r²SCAN+rVV10 single point, 4 runs (8 atoms): from 22 s (243 k-points, light settings) to 52 s (243 k-points, spin-polarised, light settings) on 4 vCPUs (AMD EPYC), summing to 2.2 min.", "Our DFT code, r²SCAN+rVV10 relaxation, 3 runs (8 atoms, 5 steps): from 23 s (363 k-points) to 53 s (243 k-points, spin-polarised) on 16 vCPUs (AMD EPYC), summing to 2.0 min.", "Our DFT code, r²SCAN+rVV10 single point with band energies (8 atoms, 243 k-points, bands at 90 k-points): 18 s on 16 vCPUs (AMD EPYC).", "Our DFT code, r²SCAN+rVV10 single point with density of states (8 atoms, 98 k-points, 784-point k-mesh for the density of states): 32 s on 4 vCPUs (AMD EPYC).", "Our DFT code, r²SCAN+rVV10+SOC single point with density of states (8 atoms, 98 k-points, 784-point k-mesh for the density of states): 40 s on 16 vCPUs (AMD EPYC).", "Together these used 59 vCPU-minutes."]}}